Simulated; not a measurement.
{"formula": "LaV2Al20", "space_group": "Fd-3m", "property": "surface energy and work function", "of": {"face": "(1 1 1)", "terminations": ["3 Al, with VAl3 at 0.47 Å beneath it as cut", "La, with 3 Al at 0.71 Å beneath it as cut"]}, "method": {"name": "r²SCAN on a slab", "program": "dft", "known_error": "In our r²SCAN tests, work functions were 0.2 eV too low on average and up to 0.7 (37 faces of 16 crystals), and five elements' mean surface energies within 21% of measurement; compounds' are untested."}, "notes": ["The surface stress is rough: in our test on one face of a metal, it went from 0.8 to 1.9 N/m with the mesh and the thickness.", "The cut breaks 33.0 Al–Al (2.70 to 3.11 Å), 13.2 La–Al (3.14 to 3.23 Å) and 3.3 V–Al (2.57 Å) bonds per nm², for the two new faces together.", "The slab's two sides differ, so its energy and stress are their means, and any pair of numbers is in the order of the terminations.", "The slab is bare and stoichiometric. A learned potential (PET-OMat) chose its cut and starting positions, from which r²SCAN relaxed it, with its middle held. A reconstruction may have been missed, and no other thickness was tried."], "structure": {"origin_choice": 2, "cell": {"a": 14.488}, "sites": [["La", "8a", 0.125, 0.125, 0.125], ["V", "16d", 0.5, 0.5, 0.5], ["Al", "16c", 0, 0, 0], ["Al", "48f", 0.4874, 0.125, 0.125], ["Al", "96g", 0.0584, 0.0584, 0.3268]], "relaxed_in": "r²SCAN", "starting_structure": "a measured one from the Crystallography Open Database", "slab": {"atoms": 92, "thickness_A": 16.7, "surface_cell": {"a": 10.24, "b": 10.24, "gamma": 120.0}}}, "values": {"mean_surface_energy_J_per_m2": 1.09, "work_function_eV": [4.33, 3.45], "mean_tensile_surface_stress_averaged_over_directions_N_per_m": 2.5, "outer_atoms_move_out_from_slab_middle_A": [{"Al": 0.04}, {"La": -0.17}]}, "ground_state": {"method": "r²SCAN", "program": "dft", "energy_above_hull_meV_per_atom": 0, "magnetic_order": "none"}, "notes_on_the_results": {"notes": ["Another cut of this face gives 1.1 J/m², as the mean of its two sides."]}, "run_times": {"this_property": ["The learned potential PET-OMat, first guess at the structure, which DFT may not use (46 atoms): 13 s on 4 vCPUs (AMD EPYC).", "The learned potential PET-OMat, screening and relaxations of candidate slabs, 4 runs: from 66 s (at most 112 atoms, 1 face) to 4.2 min (at most 200 atoms, 4 faces) on 16 vCPUs (AMD EPYC), summing to 8.8 min.", "r²SCAN relaxation in a fixed cell, 6 runs (92 atoms, cell with vacuum): from 47 s (16 k-points, 5 steps) to 3.1 min (16 k-points, 9 steps) on 16 vCPUs (AMD EPYC), summing to 8.6 min.", "r²SCAN single point, 9 runs: from 46 s (92 atoms, 36 k-points, cell with vacuum) to 1.8 min (46 atoms, 312 k-points) on 16 vCPUs (AMD EPYC), summing to 11 min.", "Together these used 7.6 vCPU-hours.", "These runs were for 6 cuts of its faces together."]}}